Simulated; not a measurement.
{"formula": "CeGe2O6", "space_group": "C2/c", "property": "refractive index and optical absorption", "method": {"name": "r²SCAN by independent particles, moved to HSE06's gap, without excitons, local fields, phonons or spin–orbit coupling", "program": "dft", "known_error": "In our tests on 54 crystals with direct gaps over 1.2 eV, it missed the refractive index measured below the gap by 3% on average, while Abbe numbers were about a quarter too high, and absorption near the edge was often only half the measured."}, "notes": ["r²SCAN misplaces the f levels of Ce, so the transitions from or to them are unreliable.", "The onsets share the error of HSE06's gap. In our three tests on gaps that end in an empty f level, HSE06 without spin–orbit coupling lay 0 to 1.1 eV above the measured optical gap.", "Coordinates of k are in the reciprocal axes of the conventional cell.", "The remaining notes are on the crystal's structure and ground state.", "The gap in r²SCAN is typically 20 to 30% too narrow, by our tests."], "caution": "Some of these results are doubtful; see the notes after them.", "structure": {"cell": {"a": 10.496, "b": 9.821, "c": 5.689, "beta": 108.33}, "sites": [["Ce", "4e", 0, 0.124, 0.25], ["Ge", "8f", 0.2007, 0.4235, 0.2384], ["O", "8f", 0.1229, 0.0579, 0.6447], ["O", "8f", 0.1339, 0.4859, 0.4639], ["O", "8f", 0.1501, 0.2544, 0.1993]], "relaxed_in": "r²SCAN", "starting_structure": "a calculated one from the Alexandria database"}, "values": {"refractive_index_at_long_wavelengths": 1.81, "electronic_permittivity": 3.27, "refractive_index_at_589_nm": 1.85, "refractive_index_at_589_nm_by_polarisation": {"nearly perpendicular to the ab plane": 1.79, "along b": 1.88, "at 3° from a": 1.89}, "birefringence_at_long_wavelengths": 0.089, "birefringence_at_589_nm": 0.102, "abbe_number": 24, "onset_of_direct_absorption_at_1_per_μm_eV": 4.0, "onset_above_band_gap_eV": 0.04, "onset_of_direct_absorption_at_10_per_μm_eV": 4.28, "direct_absorption_at_589_nm_per_μm": 0, "efficiency_of_an_ideal_solar_cell_0.5_μm_thick_by_direct_absorption_percent": 0.0}, "ground_state": {"method": "r²SCAN", "program": "dft", "energy_above_hull_meV_per_atom": 112, "magnetic_order": "none"}, "notes_on_the_results": {"notes": ["Every transition is moved up by 1.67 eV, which makes the least direct gap 3.98 eV, as in HSE06. That is also its band gap, to within 0.02 eV.", "The transition across r²SCAN's least direct gap, at a point near k = (0, 0.48, 0), is forbidden or nearly so: its Kane energy 2|p|²/m is under 0.01 eV. No transition at that point up to 3.0 eV higher has a mean Kane energy of 1 eV.", "Some polarisation reaches 1 per μm at 3.98 eV, and at 4.16 eV all of them do, a spread of 0.19 eV. The first polarisation lies along b and the last at 17° from c, 90° apart.", "Up to 11 eV, the mean ε₂, smoothed by 0.1 eV, has peaks of 2.5 at 5.1 eV and 3.1 at 10.0 eV.", "Spin–orbit coupling, which is left out, narrows the band gap by 0.09 eV, and may move the onsets by as much."]}, "run_times": {"this_property": ["HSE06 single point with band energies (18 atoms, 36 k-points, bands at 6 k-points): 2.0 min on 16 vCPUs (Intel Xeon).", "r²SCAN single point with independent-particle optics (18 atoms, 60 k-points, 30-point k-mesh for the optics, 158 bands, k·p interpolation between the k-points): 42 s on 4 vCPUs (AMD EPYC).", "r²SCAN single point with independent-particle optics (18 atoms, 60 k-points, 1 k-point for the optics, 51 empty bands): 23 s on 4 vCPUs (AMD EPYC).", "Together these used 36 vCPU-minutes."]}}